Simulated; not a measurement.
{"formula": "CaSi2B2O8", "space_group": "Pnma", "property": "the electronic and static permittivities, Born charges and optical vibrations at Γ", "method": {"name": "the dielectric response, starting from the crystal as relaxed in HSE06", "program": "our DFT code", "run_in": "HSE06", "as_run": ["Our DFT code calculated the response to a field and the vibrations at Γ by perturbation theory in HSE06, for the relaxed crystal. The force constants come from a coarser k-mesh than usual, and are corrected by the change that r²SCAN shows between the two."], "by_quantity": ["birefringence: HSE06, of the electrons alone, at long wavelengths; in size", "refractive index: HSE06, of the electrons alone, at long wavelengths"], "in_general": "Perturbation theory gives the electronic permittivity and, except in most magnets, the Born charges. Where it can't take the ground state's functional, another stands in. Harmonic vibrations give the ions' part. Against measurements, r²SCAN's electronic permittivity was typically 5% off (HSE06's 2%), at worst 31% high or 66% low, and the top frequency 3%. Across 120 crystals, r²SCAN's static permittivity was typically 4% off below 20, and 21% above. Our DFT code gives the electrons' response and force constants. A repeat uses VASP. Our own scripts take slopes where runs give only forces or Berry phases, impose symmetry and sum rules, find the modes, and apply Gonze and Lee's formulas."}, "notes": ["Our DFT code calculated the response to a field and the vibrations at Γ by perturbation theory in HSE06, for the relaxed crystal. The force constants come from a coarser k-mesh than usual, and are corrected by the change that r²SCAN shows between the two."], "structure": {"cell": {"a": 8.076, "b": 7.736, "c": 8.779}, "sites": [["Ca", "4c", 0.1124, 0.25, 0.0759], ["Si", "8d", 0.0545, 0.0551, 0.692], ["B", "8d", 0.2399, 0.0794, 0.4183], ["O", "4c", 0.3137, 0.25, 0.428], ["O", "4c", 0.4892, 0.25, 0.835], ["O", "8d", 0.0999, 0.0776, 0.3131], ["O", "8d", 0.1282, 0.0409, 0.864], ["O", "8d", 0.1923, 0.0028, 0.5663]], "relaxed_in": "HSE06", "starting_structure": "a measured one from the Crystallography Open Database"}, "values": {"electronic_permittivity": 2.62, "static_permittivity": 7.1, "refractive_index": 1.618, "birefringence": 0.006, "lowest_optical_vibration_at_Γ_in_cm⁻¹": 101, "highest_vibration_at_Γ_without_the_longitudinal_shift_in_cm⁻¹": 1191, "highest_vibration_at_Γ_with_the_longitudinal_shift_in_cm⁻¹": 1231}, "notes_on_the_results": {"notes": ["Electronic permittivity ε∞, with the ions held: 2.61 along a, 2.62 along b and 2.63 along c, with a mean of 2.62. Well below the gap and above the vibrations, the mean gives a refractive index of 1.618, and the birefringence is 0.006.", "Born charges in e, as means over directions, with their range over an element's sites: Ca +2.49, Si +3.25, B +2.53, O −1.77 to −1.72.", "Static permittivity, with the ions free and the cell held: 6.92 along a, 7.47 along b and 6.84 along c, with a mean of 7.07. Of the 4.46 that the ions add to the mean, 0.76 comes from the vibration at 182 cm⁻¹ (kinetic energy 77% Ca and 15% O), 0.51 from that at 195 cm⁻¹ (71% Ca and 23% O) and 0.40 from that at 202 cm⁻¹ (78% Ca and 17% O). The lowest vibration that adds 0.1 or more is at 101 cm⁻¹ (72% O and 16% Si), and adds 0.21. The polar vibrations' mean frequency, weighted by what each adds and taken over inverse squares, is 218 cm⁻¹.", "Optical vibrations at Γ, without the longitudinal shift, run from 101 to 1191 cm⁻¹, and number 153. The lowest one's kinetic energy is 72% O and 16% Si, and the highest one's 49% O and 43% B. With the field that a long polar wave brings, the highest frequency in any direction is 1231 cm⁻¹, and that vibration's kinetic energy is 57% O, 22% B and 21% Si."]}, "run_times": {"this_calculation": ["Our DFT code, HSE06 DFPT Γ-point phonons with their ground state (52 atoms, 8 k-points): 11 min on 32 vCPUs (AMD EPYC).", "Our DFT code, r²SCAN DFPT Γ-point phonons with their ground state, 2 runs (52 atoms): 66 s (8 k-points) and 2.3 min (3×3×3 k-mesh) on 16 vCPUs (AMD EPYC).", "Our DFT code, HSE06 single point (52 atoms, 4 k-points): 12 s on 16 vCPUs (AMD EPYC).", "Our DFT code, HSE06 DFPT permittivity and Born charges with their ground state (52 atoms, 4 k-points): 5.8 min on 16 vCPUs (AMD EPYC).", "Together these used 8.2 vCPU-hours."]}}